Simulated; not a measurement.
{"step": "HN(CH3)2* → N(CH3)2* + H*", "face": "ScSi(010)", "about": "Part of a network of reactions for the thermal atomic layer deposition of ScSi on itself. The slab was cut from the crystal at rev-vdW-DF2's lattice (a = 3.975, b = 9.870, c = 3.658 Å), and is 7.6 Å thick, with its lowest 50% of atoms held and Sc and Si outermost. In rev-vdW-DF2 it had the lowest surface energy of 26 endings of 9 low-index faces that aren't polar, each in its smallest cell, at chemical potentials midway between those of the film's equilibria with its two neighbouring solids. In rev-vdW-DF2's tests of this slab with Cl, CO and an adatom, a finer k-mesh than the energies' moved an energy of adsorption by up to 0.01 eV (0.6%), a wider cell (where the site was the same) by 0.007 eV (0.3%), and more held layers by 0.02 eV (1.1%), where the percentages are of those energies' mean size. Its low work function can bring the program's warning of density in the vacuum, but 7.5 Å more vacuum moved the energies of HN(CH₃)₂, CH₃ and Br by at most 0.001 eV (0.1% of their binding).", "method": "Plane-wave PAW DFT in our DFT code. rev-vdW-DF2 made the structures and vibrations, from starts that learned potentials proposed, and r²SCAN+rVV10, optB88-vdW and RPBE are single points on those structures. optB88-vdW is close kin to rev-vdW-DF2, so their agreement shows little, and RPBE has no dispersion, so it binds large fragments too weakly. A star marks what is adsorbed. Each fragment is alone in its cell on a clean face, where a film that grows is crowded and rough. Energies are electronic, with no zero-point energy unless they say so. The slab is Sc32Si32, with its lowest 32 atoms held, in a cell of 1.16 nm² by 25 Å, with a dipole correction. Its k-mesh is 2×2 shifted for structures and 3×3 for energies, which are extrapolated from a Gaussian smearing of 0.2 eV. Each energy had a search for lower electronic states. rev-vdW-DF2's also tested for a magnet, and the other methods have spin only where it found one. Wavenumbers are with the slab held still, so by the reduced mass the stretch of a bond to one of its atoms is too low, by up to about half where that atom is much the lighter. Reactants and products are each at their lowest found, and apart, from runs that aren't among those timed here. Free molecules and solids were relaxed in rev-vdW-DF2 too, in cells and meshes of their own, and each method has one cutoff for them and the slab. Atoms count as bonded within 1.22 times the sum of their covalent radii plus 0.1 Å, and hollows of different stacking aren't told apart.", "search": "The learned potential PET-MAD began 18 scans and 40 guesses with the bonds half made, and refined the lowest, which it also tried at 24 other places. Another learned potential climbed from 32 copies of the lowest tops. DFT tried 4 of the lowest paths, and a lower one may exist. Moves between sites and conformers are taken to be faster than the step. One calculator jumped between all these structures, which is the likely cause of any warning on its trajectory's energy.", "known_errors": ["Against 15 barriers of small molecules on Ru, Rh, Ir and NiAl, derived from measurements (three are those of functionals that match molecular beams, one of them RPBE), the mean absolute error was 0.41 eV (46% of the mean size) in rev-vdW-DF2, 0.50 (55%) in r²SCAN+rVV10, 0.35 (39%) in optB88-vdW and 0.16 (18%) in RPBE. On average rev-vdW-DF2 put the 7 from the gas 0.56 eV (77%) too low, the 5 splittings on the surface 0.29 eV (31%) too low and the 3 recombinations 0.28 eV (22%) too high. In rev-vdW-DF2, 29 differences between them of over 0.2 eV (0.87 on average) were 58% off, and 86% had the right sign. So rev-vdW-DF2 missed our pass mark (0.2 eV and 25%, with differences under 50% off and 85% right in sign). RPBE met it. Trends between faces are barely tested. No measured case had a halogen, a precursor or a large ligand, or was on Mo or a silicide.", "A random 162 steps were searched again on PET-MAD alone, about three times as hard and from another seed. In rev-vdW-DF2 its top was over 0.1 eV lower (about 14% of a typical barrier) in 24, and that much higher in 11. Only 10 of the lower ones were converged saddles that lead to the products, and those were at most 0.5 eV lower.", "As a test of the program alone, VASP made r²SCAN+rVV10 single points on the same structures for 1099 steps of smaller fragments without spin. Its barriers differed from our DFT code's by a mean 0.004 eV (0.6% of their mean size), and by at most 0.03."], "outcome": "The top is a saddle that was converged on DFT's forces, with a negative curvature along its mode. DFT relaxations from its two sides gave the structures before and after it. Those could stop at 0.05 eV/Å, so either may be a shelf and no true minimum.", "top_above_the_reactants_eV": {"rev-vdW-DF2": 0.92, "r²SCAN+rVV10": 0.97, "optB88-vdW": 0.95, "RPBE": 1.1, "range": "0.18 eV, 18% of their mean size (0.05 eV without RPBE)"}, "top_above_the_free_molecule_eV": {"rev-vdW-DF2": -0.26, "r²SCAN+rVV10": -0.26, "optB88-vdW": -0.3, "RPBE": 0.58, "range": "0.88 eV, 251% of their mean size (0.04 eV without RPBE)", "signs": "differ, but only by RPBE's"}, "reaction_energy_eV": {"rev-vdW-DF2": -0.37, "r²SCAN+rVV10": -0.38, "optB88-vdW": -0.47, "RPBE": -0.32, "range": "0.15 eV, 39% of their mean size (0.10 eV without RPBE)", "signs": "agree"}, "rates": {"about": "By transition-state theory, at kT/h over the highest in free energy of the top and the two sides, with no tunnelling, diffusion or count of equivalent paths. Where two fragments meet, a constant is per site, and is to be multiplied by both coverages. The adsorbate's atoms vibrate harmonically on a rigid slab, with imaginary modes and those under 50 cm⁻¹ raised to that, which understates the entropy of what is loosely bound.", "°C": [200, 300, 400], "forward": {"rev-vdW-DF2_zero_point_change_to_the_top_eV": -0.24, "rev-vdW-DF2_prefactor_over_the_top_at_300_°C_per_s": "1.9e+12", "log10_rate_constant_per_s": {"rev-vdW-DF2": [5.0, 6.3, 7.3], "r²SCAN+rVV10": [4.4, 5.8, 6.8], "optB88-vdW": [4.7, 6.1, 7.0], "RPBE": [3.1, 4.8, 5.9], "range": [1.9, 1.5, 1.4], "range_without_RPBE": [0.6, 0.5, 0.5]}}, "backward": {"rev-vdW-DF2_zero_point_change_to_the_top_eV": -0.02, "rev-vdW-DF2_prefactor_over_the_top_at_300_°C_per_s": "8.4e+12", "log10_rate_constant_per_s": {"rev-vdW-DF2": [-0.6, 1.8, 3.5], "r²SCAN+rVV10": [-1.3, 1.2, 3.0], "optB88-vdW": [-1.9, 0.7, 2.5], "RPBE": [-2.0, 0.6, 2.5], "range": [1.4, 1.2, 1.0], "range_without_RPBE": [1.3, 1.1, 1.0]}}, "from_the_gas": {"about": "Of an ideal gas that is trapped at every collision, and then either leaves or takes this step, on 15 sites a nm².", "collisions_per_site_and_s_at_10_Pa": [12000.0, 11000.0, 10000.0], "log10_chance_per_collision": {"rev-vdW-DF2": [-0.2, -0.5, -0.8], "r²SCAN+rVV10": [-0.2, -0.5, -0.8], "optB88-vdW": [-0.1, -0.3, -0.6], "RPBE": [-8.5, -7.6, -7.0], "range": [8.4, 7.3, 6.4], "range_without_RPBE": [0.1, 0.2, 0.2]}}}, "in_rev-vdW-DF2": {"apart": {"HN(CH3)2*": "N to 1 Sc", "N(CH3)2*": "N to 2 Sc", "H*": "H to 2 Sc"}, "along_the_path": {"before": {"eV_against_the_top_on_the_structures_mesh": -0.91, "parting_N5–H6_Å": 1.03, "bonded": "N to 1 Sc"}, "top": {"eV_against_the_top_on_the_structures_mesh": 0.0, "parting_N5–H6_Å": 1.52, "bonded": "N to 1 Sc; H to 1 Sc and 1 Si"}, "after": {"eV_against_the_top_on_the_structures_mesh": -0.68, "parting_N5–H6_Å": 2.63, "bonded": "C to 1 Sc; N to 1 Sc; H to 2 Sc and 1 Si"}}, "at_the_top": {"bonds_to_the_slab_Å": {"N5–Sc(s)": [2.18], "H6–Si(s)": [1.84], "H6–Sc(s)": [2.03]}, "own_bonds_Å": {"C1–N5": 1.45, "N5–C7": 1.46}, "bader_charge_e": -0.71, "bader_charges_e": {"C1": 0.28, "N5": -1.05, "C7": 0.33}, "work_function_eV": {"clean": 2.93, "with_it": 2.78}, "d_band_centre_of_the_bonded_atoms_when_clean_eV": 1.38, "largest_move_of_a_slab_atom_Å": 0.13, "wavenumbers_cm-1": "1023i 65 83 116 172 200 235 255 391 471 822 915 1025 1068 1092 1144 1190 1234 1350 1396 1411 1429 1443 1462 2642 2807 2814 2921 2939 2991", "structure_Å": "C1 0.00 0.00 2.50; H2 1.08 -0.07 2.18; H3 0.02 0.15 3.60; H4 -0.47 0.91 2.07; N5 -0.74 -1.18 2.12; H6 0.17 -1.75 1.05; C7 -0.64 -2.24 3.12; H8 0.41 -2.54 3.31; H9 -1.07 -1.91 4.09; H10 -1.19 -3.13 2.78; Sc(s) -1.60 -1.37 0.13; Si(s) 1.11 -1.37 -0.49"}}, "notes": ["No barrier was sought between the gas and its adsorbed state."], "run_times": ["a search for a fragment's poses with the learned potential PET-MAD (74 atoms): 375 s on 16 vCPUs (AMD EPYC).", "a search for a step's saddles with the learned potential PET-MAD (74 atoms): 1,798 s on 16 vCPUs (Intel Xeon).", "rev-vdW-DF2 search for a saddle and its ends in our DFT code, with the learned potential PET-MAD choosing the steps, 2 runs (74 atoms): 673 to 985 s each on 16 vCPUs (AMD EPYC, Intel Xeon).", "rev-vdW-DF2 relaxation of a slab in our DFT code (64 atoms): 66 s on 16 vCPUs (Intel Xeon).", "rev-vdW-DF2 single point on a slab in our DFT code, with a search for lower electronic states, 3 runs (64 to 74 atoms): 26 to 460 s each on 16 vCPUs (AMD EPYC, Intel Xeon).", "r²SCAN+rVV10 single point on a slab in our DFT code, with a search for lower electronic states, 2 runs (64 to 74 atoms): 99 to 336 s each on 16 vCPUs (AMD EPYC, Intel Xeon).", "optB88-vdW single point on a slab in our DFT code, with a search for lower electronic states, 2 runs (64 to 74 atoms): 34 to 88 s each on 16 vCPUs (AMD EPYC, Intel Xeon).", "RPBE single point on a slab in our DFT code, with a search for lower electronic states, 2 runs (64 to 74 atoms): 48 to 89 s each on 16 vCPUs (Intel Xeon).", "searches for saddles and their ends with a learned potential, and not DFT (74 atoms): 17 s on one shared H100.", "rev-vdW-DF2 force constants of an adsorbate by finite differences in our DFT code, 2 runs (74 atoms): 599 to 1,300 s each on 16 vCPUs (Intel Xeon)."]}